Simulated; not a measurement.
{"formula": "Tl2PO3", "space_group": "Pbca", "property": "electric field gradients and quadrupole couplings", "method": {"name": "r²SCAN", "program": "dft", "known_error": "In our tests on 74 crystals, 83 quadrupole couplings of various elements lay typically 10% from the measured ones, and within 25% four times in five, though small ones can be far off."}, "notes": ["The gradients are for atoms at rest. Vzz is the tensor's principal value of largest size. A coupling is the size of eQVzz/h, for the isotope's tabulated quadrupole moment Q (Stone, IAEA, INDC(NDS)-0833, 2021). A site's number counts its element's sites in the structure's order.", "Spin–orbit coupling is left out, which can move the gradients at and beside Tl. In our tests it moved some heavy elements' by next to nothing, and Bi's in Bi₂Se₃ by over half.", "We haven't compared a gradient at Tl1 and Tl2 with measurement, so the known error doesn't cover it.", "The remaining notes are on the crystal's structure and ground state.", "The gap in r²SCAN is typically 20 to 30% too narrow, by our tests.", "With spin–orbit coupling a gap in r²SCAN is usually too narrow, so it needn't be nearer the real one than the gap without."], "caution": "The crystal's structure or ground state is in some doubt; see the notes after the results.", "values": {"sites": {"Tl1": {"Vzz_1e21_V_per_m2": -11.1, "asymmetry": 0.48}, "Tl2": {"Vzz_1e21_V_per_m2": -10.8, "asymmetry": 0.34}, "P": {"Vzz_1e21_V_per_m2": 1.11, "asymmetry": 0.64}, "O1": {"Vzz_1e21_V_per_m2": 6.92, "asymmetry": 0.26, "Vzz_axis": "towards a neighbouring P", "isotope": "17O", "quadrupole_coupling_size_MHz": 4.28, "highest_NQR_line_MHz": 1.27}, "O2": {"Vzz_1e21_V_per_m2": 7.03, "asymmetry": 0.17, "Vzz_axis": "towards a neighbouring P", "isotope": "17O", "quadrupole_coupling_size_MHz": 4.35, "highest_NQR_line_MHz": 1.3}, "O3": {"Vzz_1e21_V_per_m2": 7.12, "asymmetry": 0.2, "Vzz_axis": "towards a neighbouring P", "isotope": "17O", "quadrupole_coupling_size_MHz": 4.41, "highest_NQR_line_MHz": 1.31}}}, "structure": {"cell": {"a": 5.424, "b": 13.197, "c": 12.608}, "sites": [["Tl", "8c", -0.0006, 0.0753, 0.1501], ["Tl", "8c", 0.061, 0.2177, 0.8593], ["P", "8c", 0.0232, 0.0643, 0.5548], ["O", "8c", 0.0905, 0.5336, 0.839], ["O", "8c", 0.1068, 0.6572, 0.9928], ["O", "8c", 0.1937, 0.5789, 0.5598]], "relaxed_in": "r²SCAN", "starting_structure": "a calculated one from the Materials Project"}, "ground_state": {"method": "r²SCAN", "program": "dft", "energy_above_hull_meV_per_atom": 35, "magnetic_order": "none"}, "notes_on_the_results": {"notes": ["By Löwdin's projections, O1's p orbital along the axis of Vzz holds 1.55 electrons, and the two across it 1.75 each on average; O2's p orbital along the axis of Vzz holds 1.54 electrons, and the two across it 1.74 each on average; O3's p orbital along the axis of Vzz holds 1.54 electrons, and the two across it 1.74 each on average. These counts move charge from anions to cations, so they compare only between sites with like neighbours, and to about 0.03 electron. In our tests such counts followed large changes of a gradient, but not always those of about 10%.", "The remaining notes are on the crystal's structure and ground state.", "The ground state's band edges weren't searched for again with spin–orbit coupling, so its gap with that may be too wide."]}, "run_times": {"this_property": ["r²SCAN single point with electric field gradients (48 atoms, 40 k-points): 23 s on 16 vCPUs (AMD EPYC).", "r²SCAN single point (48 atoms, 40 k-points): 38 s on 16 vCPUs (AMD EPYC).", "Together these used 16 vCPU-minutes."]}}